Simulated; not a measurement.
{"formula": "RbMnSbCl6", "space_group": "P312", "property": "effective masses", "method": {"name": "r²SCAN+U+rVV10 without spin–orbit coupling or phonons, as the bare bands' conductivity masses, averaged over each edge's carriers at 300 K", "program": "The DFT code and BoltzTraP2 26.3.1"}, "notes": ["A carrier's mass is the harmonic mean over directions.", "The distance to the next band is the least at one k-point, among the states within 0.1 eV of the edge.", "The masses are averaged over magnetic domains.", "Spin–orbit coupling on its heavy atoms can change the masses markedly.", "The moments are held in their order, which a real crystal may have lost at 300 K. Another order, even of nearly the same energy, can halve or double a heavy mass.", "These masses can depend strongly on the U, and with the same U two codes differed by a quarter in one of our tests. Real carriers in such a crystal may hop as small polarons, which are left out.", "The remaining notes are on the crystal's structure and ground state.", "In our tests on five chlorides and bromides, the gap in r²SCAN with a U was up to 1.5 eV too narrow.", "With spin–orbit coupling a gap in r²SCAN+U+rVV10 is usually too narrow, so it needn't be nearer the real one than the gap without.", "r²SCAN+U+rVV10 can choose the wrong magnetic order, or give one to a crystal that really has none."], "caution": "Some of these results are doubtful; see the notes after them.", "structure": {"cell": {"a": 6.77, "c": 7.025}, "sites": [["Rb", "1a", 0, 0, 0], ["Mn", "1d", "1/3", "2/3", 0.5], ["Sb", "1f", "2/3", "1/3", 0.5], ["Cl", "6l", 0.0132, 0.3792, 0.7118]], "relaxed_in": "r²SCAN+U+rVV10 (U = 1.7 eV on Mn)", "starting_structure": "a calculated one from the Alexandria database"}, "values": {"electron_mass_mₑ": 2.0, "electron_masses_by_direction_mₑ": {"in the ab plane": 2.0, "along c": 2.0}, "electron_density_of_states_mass_mₑ": 3.2, "effective_density_of_conduction_states_at_300_K_per_cm3": 1.4e+20, "distance_to_the_next_conduction_band_of_its_spin_eV": 0.02, "hole_mass_mₑ": 31, "hole_masses_by_direction_mₑ": {"in the ab plane": 32, "along c": 29}, "hole_density_of_states_mass_mₑ": 19, "effective_density_of_valence_states_at_300_K_per_cm3": 2e+21, "distance_to_the_next_valence_band_of_its_spin_eV": 0.0}, "ground_state": {"method": "r²SCAN+U+rVV10", "program": "dft", "energy_above_hull_meV_per_atom": 43, "magnetic_order": "antiferromagnetic", "kind_of_order_is_decided_in_this_method": false}, "notes_on_the_results": {"notes": ["The magnetic cell is twice as large as the crystal's primitive cell. That folds the bands, so the next band can be the same one, brought from another wavevector.", "The remaining notes are on the crystal's structure and ground state.", "The magnetic order is undecided, since the lowest states are too close to rank with confidence.", "The gap depends on the order: in r²SCAN+U+rVV10 and on the same k-points, another state, with a net moment of 5.0 μB per formula unit, has a gap that is 0.06 eV narrower."], "on_the_method": {"known_error": "We have no test on magnets or on bands as narrow as its holes', whose masses depend strongly on the functional and the U, and whose real carriers often hop as small polarons."}}, "run_times": {"this_property": ["r²SCAN+U+rVV10 single point with band energies, 6 runs (18 atoms, 96 k-points, spin-polarised): from 47 s (bands at 1 k-point) to 5.4 min (bands at 261 k-points) on 16 vCPUs, summing to 17 min.", "BoltzTraP2, band interpolation and Boltzmann transport (18 atoms, 20 bands, 483 irreducible k-points): 13 s on 4 vCPUs (AMD EPYC).", "Together these used 4.5 vCPU-hours."]}}